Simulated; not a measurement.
{"material": "amorphous SiO₂/largely crystalline HfO₂ with an oxide layer of 50% Dy and 50% Zr, at 3.6×10¹⁴ cations/cm²", "family": "thinner and thicker dipole layers between amorphous silica and largely crystalline hafnia", "design": {"dopant": "Dy", "codopant": "Zr", "share": 50, "cations": 4}, "added_cations_1e14_per_cm2": {"Dy": 1.81, "Zr": 1.81}, "method": "Learned potentials made this structure. NEP89 quenched the two films, and PET-MAD relaxed them, and then, with every mass set to 25 u, melted the middle of the stack at 5000 K, held it at 3200 K for 4.5 ps, cooled it to 1400 K in 9 ps and then to 100 K, and relaxed it. r²SCAN in our DFT code at 500 eV (PAW, Γ point, dipole correction) then relaxed it for up to 12 steps, towards 0.12 eV/Å. Atoms tagged 0 stayed where the potentials put them, and those tagged 2 moved as one body. The undoped stacks' and crystalline oxides' values were calculated beforehand in our DFT code, with the same PAW files. A threshold shift is the vacuum step of a blank, which is the same stack with a layer of HfO₂, less this stack's. The learned potential is poor for open 4f shells, so it melted Y in place of Dy, and only the DFT relaxation tells the two apart. There Dy is trivalent, with its 4f electrons held in the core, so their levels are left out of the gap. The blank's layer has as many cations as this one. What HSE06 adds to the blank is taken from a blank with eight. No cell was tested for whether bonds still join the silica to the hafnia.", "check_against_measurements": "At this dose the method failed its check. With La, Al and Y, mean shifts from the blank were 0.165 V off, where predicting no shift gives 0.166, though the three came out in the measured order. From the stack with no layer, which wasn't the check's zero, they were 0.05 V off. The measured values were interpolated or scaled from other doses, and the other elements and quantities are unchecked at this one. Measured with Dy alone, in other stacks: about −0.25 V from a 1 nm cap, of which an unknown share reached the interface (Van Elshocht et al., Journal of Vacuum Science and Technology B 27, 209, 2009). No measured shift was compared for Zr.", "limits": "There is no silicon channel, gate metal or fixed charge, and the layer was put at the interface by hand. The potentials have no explicit long-range electrostatics. PET-MAD's energies favour large dipoles more than r²SCAN's do, so it probably exaggerates differences between layers. The slab's free faces can set its gap. The melt's height is fixed by an assumed volume for each oxide, which the added thickness mostly repeats.", "note": "This is one small glass. Its step scatters from glass to glass by 0.6 to 1.2 V, depending on the layer, so only the mean of many is a prediction. A state's shares are as our DFT code divides it among the atoms, and another division would give other shares.", "caution": "Some of these results are doubtful; see the notes after them.", "zero_of_the_shifts": "The blank only adds HfO₂ to HfO₂, which should shift nothing, yet its vacuum step lies 0.21 ± 0.05 V from that of the stack with no layer, for an unknown cause. So the zero of these shifts is unsure by about that much, and those from the blank were mostly more negative than the measured ones. This layer's mean shift is negative from the blank and positive from the stack with no layer, so the calculation doesn't show which way it moves a threshold.", "threshold_shift_of_all_cells_V": {"mean": -0.064, "standard_error": 0.065, "cells": 128, "mean_from_the_stack_with_no_layer": 0.15}, "r2SCAN": {"vacuum_step_hafnia_less_silica_eV": -2.107, "slab_gap_eV": 3.784, "highest_filled_state_shares": {"O": 0.95, "Si": 0.02, "Hf": 0.0, "Zr": 0.01, "Dy": 0.02}, "lowest_empty_state_shares": {"O": 0.39, "Si": 0.0, "Hf": 0.61, "Zr": 0.0, "Dy": 0.0}, "threshold_shift_V": 0.494, "largest_force_left_eV_per_angstrom": 0.57, "dopants": {"Dy": {"effective_coordination_number": 4.97, "oxygen_bond_angstrom": 2.249, "share_of_its_oxygens_on_Si": 0.18, "share_of_its_oxygens_on_Hf": 0.82}, "Zr": {"effective_coordination_number": 4.19, "oxygen_bond_angstrom": 1.999, "share_of_its_oxygens_on_Si": 0.67, "share_of_its_oxygens_on_Hf": 0.22}}, "Si_O_Si_bridges": 44, "oxygens_on_one_Si": 8, "O_O_bonds": 0}, "structure_from_the_learned_potentials": {"cell_angstrom": [10.5, 10.5, 28.0], "elements": "O O O O O O Si O O O O Si O Si O O O O O O Si Si O O O Si O O Si Si O O Si O O O Si Si O O O Si O Si O Si O O O O O Si Si Si O O Si Si O Si O Si O Si O O O Si O O O Si O Hf Hf O O Hf O Hf Hf O O Hf O O Hf O O O O O Hf Hf Hf O O O O O O Hf O Hf O O O Hf O Hf O Hf Hf Hf O O Hf O O O O O O Hf O O O O O O O O Hf O O O Hf Hf O O Hf Hf O O Zr O O O O Zr O Dy O Dy O", "tags": "01110010100100101010101110010100001011001011010001100111001001001101110112221122112222222111111122212222122211122111112121111222112112212122211111111111111", "positions_angstrom": [[5.513, 0.102, 5.576], [9.86, 0.584, 9.926], [0.06, 6.518, 12.189], [6.203, 7.233, 10.355], [1.048, 9.253, 6.34], [4.401, 6.578, 8.464], [4.367, 3.423, 9.712], [0.268, 1.223, 5.535], [7.064, 1.443, 12.173], [9.171, 1.807, 7.521], [7.974, 6.078, 5.407], [5.324, 4.623, 12.138], [6.774, 4.021, 6.385], [9.333, 6.546, 8.149], [7.909, 3.431, 14.538], [2.059, 8.61, 8.653], [9.558, 8.792, 11.217], [5.366, 3.629, 8.467], [9.447, 6.618, 9.744], [2.837, 3.448, 9.027], [5.047, 7.76, 9.381], [8.251, 4.642, 6.186], [4.423, 4.667, 10.781], [8.088, 6.717, 11.993], [4.468, 4.004, 13.39], [6.03, 10.327, 8.59], [4.247, 4.987, 6.422], [6.222, 0.083, 10.166], [10.263, 1.562, 8.674], [2.427, 8.56, 10.207], [8.074, 7.434, 7.594], [4.642, 2.486, 6.168], [9.298, 1.867, 5.901], [9.106, 3.44, 5.464], [10.478, 0.442, 12.506], [2.879, 0.58, 6.075], [5.675, 1.002, 11.446], [1.489, 5.949, 11.711], [4.71, 0.629, 8.05], [7.489, 8.835, 5.48], [1.844, 1.429, 13.775], [4.408, 0.924, 6.46], [2.168, 7.152, 10.907], [0.904, 1.92, 12.554], [7.22, 0.104, 7.537], [3.297, 4.936, 14.133], [5.75, 8.758, 8.353], [9.016, 5.047, 7.575], [2.831, 7.26, 6.519], [1.764, 2.23, 11.201], [1.534, 9.716, 10.895], [1.318, 0.357, 6.456], [1.547, 7.996, 7.246], [1.544, 3.359, 10.029], [3.973, 6.243, 14.783], [1.252, 4.79, 10.647], [7.268, 7.373, 6.16], [4.265, 6.544, 6.842], [4.681, 0.462, 12.596], [5.257, 3.793, 6.854], [1.049, 0.831, 7.992], [6.581, 7.266, 11.909], [5.643, 7.14, 6.2], [7.098, 10.354, 5.925], [4.838, 2.176, 10.623], [4.031, 8.669, 10.275], [0.276, 7.023, 7.528], [10.464, 10.107, 11.076], [5.574, 6.176, 12.643], [0.197, 2.998, 9.227], [8.124, 0.929, 5.263], [9.426, 7.173, 11.262], [3.646, 7.721, 17.522], [0.395, 1.955, 22.306], [0.396, 7.21, 22.304], [5.648, 3.108, 22.728], [1.966, 2.174, 18.419], [5.674, 3.406, 17.449], [9.149, 8.36, 22.729], [9.146, 9.795, 21.201], [0.307, 0.998, 18.69], [7.426, 9.76, 17.225], [2.14, 8.358, 22.731], [7.395, 7.212, 22.31], [7.395, 0.706, 20.72], [3.894, 0.706, 20.718], [2.145, 4.544, 21.208], [5.646, 8.359, 22.737], [9.146, 5.918, 22.678], [5.652, 4.758, 19.117], [5.6, 10.083, 19.046], [3.935, 10.284, 17.108], [5.547, 8.834, 17.315], [2.197, 9.075, 17.186], [7.37, 0.856, 18.541], [4.09, 4.847, 17.165], [7.399, 3.432, 20.913], [3.895, 5.957, 20.723], [0.398, 5.949, 20.725], [10.191, 1.733, 15.581], [0.397, 3.423, 20.916], [3.895, 7.208, 22.309], [5.642, 0.668, 22.675], [2.144, 9.793, 21.199], [3.98, 2.338, 16.867], [0.395, 8.673, 20.906], [2.148, 5.916, 22.679], [5.647, 4.548, 21.204], [5.812, 7.323, 18.782], [3.856, 1.051, 18.609], [6.8, 4.117, 11.831], [5.645, 9.796, 21.205], [9.149, 4.546, 21.207], [7.372, 5.995, 18.522], [8.937, 7.096, 17.957], [9.08, 4.87, 19.146], [0.328, 0.106, 14.844], [0.808, 7.668, 17.623], [2.143, 3.105, 22.736], [6.508, 7.316, 16.279], [3.896, 3.431, 20.918], [0.414, 10.266, 17.09], [2.178, 5.126, 18.924], [4.098, 6.151, 18.66], [7.229, 4.677, 17.066], [9.144, 0.665, 22.673], [3.896, 8.68, 20.92], [0.395, 0.699, 20.721], [5.604, 2.101, 18.976], [9.159, 2.021, 18.438], [7.394, 5.958, 20.725], [10.215, 2.989, 12.642], [9.297, 8.898, 17.171], [9.146, 3.107, 22.733], [5.644, 5.917, 22.677], [2.172, 10.086, 19.042], [7.396, 1.962, 22.302], [0.213, 5.906, 18.494], [7.394, 8.68, 20.918], [2.144, 0.663, 22.672], [3.894, 1.958, 22.304], [2.365, 3.775, 17.092], [9.215, 10.003, 19.056], [9.553, 9.13, 15.235], [8.158, 2.986, 12.753], [7.036, 2.007, 16.903], [0.395, 4.506, 17.086], [2.312, 5.446, 12.96], [6.38, 8.445, 12.946], [5.552, 7.447, 14.565], [4.953, 9.164, 15.239], [3.837, 0.488, 14.538], [2.112, 9.693, 15.236], [8.927, 3.245, 16.437], [2.455, 4.02, 15.142]]}, "structure_after_r2SCAN": {"cell_angstrom": [10.5, 10.5, 28.0], "elements": "O O O O O O Si O O O O Si O Si O O O O O O Si Si O O O Si O O Si Si O O Si O O O Si Si O O O Si O Si O Si O O O O O Si Si Si O O Si Si O Si O Si O Si O O O Si O O O Si O Hf Hf O O Hf O Hf Hf O O Hf O O Hf O O O O O Hf Hf Hf O O O O O O Hf O Hf O O O Hf O Hf O Hf Hf Hf O O Hf O O O O O O Hf O O O O O O O O Hf O O O Hf Hf O O Hf Hf O O Zr O O O O Zr O Dy O Dy O", "tags": "01110010100100101010101110010100001011001011010001100111001001001101110112221122112222222111111122212222122211122111112121111222112112212122211111111111111", "positions_angstrom": [[5.513, 0.102, 5.576], [9.794, 0.571, 9.869], [-0.035, 6.432, 12.131], [6.151, 7.212, 10.368], [1.048, 9.253, 6.34], [4.401, 6.578, 8.464], [4.359, 3.447, 9.711], [0.268, 1.223, 5.535], [6.861, 1.395, 12.326], [9.171, 1.807, 7.521], [7.974, 6.078, 5.407], [5.305, 4.62, 12.159], [6.774, 4.021, 6.385], [9.333, 6.546, 8.149], [7.536, 3.976, 14.439], [2.059, 8.61, 8.653], [9.69, 8.826, 11.249], [5.366, 3.629, 8.467], [9.371, 6.686, 9.743], [2.837, 3.448, 9.027], [5.026, 7.768, 9.374], [8.251, 4.642, 6.186], [4.416, 4.687, 10.789], [8.05, 6.929, 12.05], [4.37, 4.078, 13.417], [6.03, 10.327, 8.59], [4.247, 4.987, 6.422], [6.19, 0.102, 10.176], [10.263, 1.562, 8.674], [2.418, 8.666, 10.204], [8.074, 7.434, 7.594], [4.642, 2.486, 6.168], [9.298, 1.867, 5.901], [9.106, 3.44, 5.464], [10.42, 0.613, 12.385], [2.879, 0.58, 6.075], [5.554, 0.99, 11.448], [1.398, 6.017, 11.554], [4.71, 0.629, 8.05], [7.489, 8.835, 5.48], [1.533, 1.769, 13.837], [4.408, 0.924, 6.46], [2.033, 7.38, 11.051], [0.73, 2.193, 12.5], [7.22, 0.104, 7.537], [3.134, 5.042, 13.978], [5.75, 8.758, 8.353], [9.016, 5.047, 7.575], [2.831, 7.26, 6.519], [1.717, 2.515, 11.258], [1.576, 9.913, 10.809], [1.318, 0.357, 6.456], [1.547, 7.996, 7.246], [1.515, 3.499, 9.961], [3.718, 6.432, 14.554], [1.241, 5.027, 10.317], [7.268, 7.373, 6.16], [4.265, 6.544, 6.842], [4.432, 0.442, 12.478], [5.257, 3.793, 6.854], [1.049, 0.831, 7.992], [6.512, 7.308, 11.918], [5.643, 7.14, 6.2], [7.098, 10.354, 5.925], [4.782, 2.186, 10.612], [4.02, 8.682, 10.281], [0.276, 7.023, 7.528], [10.491, 10.185, 11.022], [5.605, 6.165, 12.681], [0.188, 3.002, 9.215], [8.124, 0.929, 5.263], [9.39, 7.228, 11.26], [3.222, 8.155, 17.391], [-0.002, 2.426, 22.137], [-0.001, 7.681, 22.135], [5.251, 3.579, 22.558], [1.57, 2.606, 18.268], [5.302, 3.821, 17.315], [8.752, 8.83, 22.56], [8.749, 10.266, 21.031], [-0.05, 1.409, 18.516], [7.036, 10.139, 17.091], [1.743, 8.828, 22.561], [6.998, 7.682, 22.14], [6.998, 1.176, 20.55], [3.498, 1.176, 20.548], [1.748, 5.015, 21.038], [5.249, 8.83, 22.567], [8.749, 6.388, 22.508], [5.267, 5.204, 18.952], [5.168, 10.516, 18.856], [3.547, 10.702, 16.85], [5.158, 9.199, 17.172], [1.793, 9.483, 16.972], [6.99, 1.269, 18.351], [3.723, 5.28, 17.014], [7.002, 3.903, 20.744], [3.498, 6.428, 20.553], [0.002, 6.419, 20.555], [9.287, 1.951, 14.89], [-0.0, 3.893, 20.746], [3.498, 7.678, 22.139], [5.246, 1.138, 22.505], [1.747, 10.263, 21.03], [3.602, 2.769, 16.802], [-0.002, 9.143, 20.737], [1.751, 6.386, 22.51], [5.25, 5.019, 21.034], [5.384, 7.766, 18.681], [3.493, 1.447, 18.413], [6.735, 4.017, 11.814], [5.248, 10.267, 21.036], [8.752, 5.017, 21.037], [6.959, 6.442, 18.309], [8.563, 7.53, 17.864], [8.692, 5.299, 18.978], [-0.162, 0.362, 14.621], [0.377, 8.142, 17.471], [1.746, 3.575, 22.566], [6.198, 7.582, 16.307], [3.499, 3.901, 20.749], [0.016, 10.793, 16.809], [1.78, 5.574, 18.761], [3.698, 6.583, 18.504], [6.898, 5.022, 16.946], [8.747, 1.136, 22.504], [3.499, 9.15, 20.75], [-0.002, 1.169, 20.552], [5.25, 2.52, 18.835], [8.803, 2.4, 18.174], [6.997, 6.429, 20.556], [9.997, 3.199, 12.456], [8.921, 9.295, 17.044], [8.749, 3.578, 22.563], [5.247, 6.388, 22.508], [1.768, 10.53, 18.842], [6.999, 2.432, 22.133], [-0.202, 6.311, 18.309], [6.998, 9.15, 20.749], [1.747, 1.134, 22.502], [3.497, 2.428, 22.134], [1.995, 4.2, 16.964], [8.864, 10.431, 18.888], [9.155, 9.374, 15.097], [8.001, 2.935, 12.936], [6.632, 2.386, 16.726], [0.016, 4.899, 16.899], [2.25, 5.332, 12.68], [6.177, 8.521, 12.891], [5.323, 7.595, 14.492], [4.607, 9.302, 15.108], [3.477, 0.615, 14.347], [1.674, 9.895, 15.011], [8.53, 3.629, 16.226], [2.171, 4.294, 15.018]]}, "notes_on_the_results": {"known_limit": "Where our DFT code holds a lanthanide's 4f shell in the core, it uses pslibrary's PAW files with an added f projector. That projector was set by agreement with VASP, so a repeat in VASP isn't wholly independent. "}, "run_times": ["melt and quench of 2 cells with the learned potential PET-MAD, 64 runs (155 atoms): 1,913 to 5,503 s each on 4 vCPUs (AMD EPYC, Intel Xeon).", "r²SCAN relaxation in our DFT code, 128 runs (155 atoms): 96 to 713 s each on 16 vCPUs (AMD EPYC, Intel Xeon).", "HSE06 single point in our DFT code, 4 runs (155 atoms): 552 to 812 s each on 16 vCPUs (AMD EPYC)."]}